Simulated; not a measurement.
{"formula": "CuScGeSe3", "space_group": "Cmcm", "property": "band gap", "method": {"name": "HSE06, without phonons or spin–orbit coupling, but for the values that name the coupling", "program": "dft", "known_error": "In our tests on 80 compounds of Cu or Ag, HSE06 missed the measured gap by 0.35 eV on average, and was usually too narrow."}, "notes": ["HSE06's band edges were sought on its k-mesh, at points where the ground state's bands lie at or near their edges, and where its own levels pointed to a narrower gap. So a place that symmetry doesn't fix is usually taken from those bands, and is only rough.", "The change that spin–orbit coupling makes to the gap is from HSE06 made self-consistent with it.", "Coordinates of k are in the reciprocal axes of the conventional cell."], "caution": "The crystal's structure or ground state is in some doubt; see the notes after the results.", "structure": {"cell": {"a": 3.781, "b": 13.653, "c": 10.18}, "sites": [["Cu", "4c", 0, 0.4621, 0.25], ["Sc", "4a", 0, 0, 0], ["Ge", "4c", 0, 0.8138, 0.25], ["Se", "4c", 0, 0.0737, 0.25], ["Se", "8f", 0, 0.361, 0.0542]], "relaxed_in": "r²SCAN", "starting_structure": "a calculated one from the Open Quantum Materials Database"}, "values": {"band_gap_eV": 0.57, "gap_type": "indirect", "valence_top_at": "zone-boundary point k = (0, 1, 0)", "conduction_bottom_at": "near k = (0.26, 1, 0)", "least_direct_gap_eV": 0.69, "least_direct_gap_at": "zone-boundary point k = (0, 1, 0)", "band_gap_with_spin_orbit_eV": 0.55, "least_direct_gap_with_spin_orbit_eV": 0.68}, "ground_state": {"method": "r²SCAN", "program": "dft", "energy_above_hull_meV_per_atom": 140, "band_gap_eV": 0.21, "magnetic_order": "none"}, "notes_on_the_results": {"notes": ["The remaining notes are on the crystal's structure and ground state.", "The crystal's relaxation moved far from the starting structure."]}, "run_times": {"this_property": ["HSE06 single point with band energies, 4 runs (12 atoms): from 17 s (20 k-points, bands at 3 k-points) to 43 s (81 k-points, bands at 5 k-points) on 16 vCPUs (AMD EPYC), summing to 2.0 min.", "HSE06 single point, 2 runs (12 atoms): 12 s (20 k-points) and 38 s (81 k-points) on 16 vCPUs (AMD EPYC).", "r²SCAN+SOC single point with band energies (12 atoms, 81 k-points, with a search for the band edges over many further k-points): 19 s on 16 vCPUs (AMD EPYC).", "HSE06+SOC single point with band energies, 2 runs (12 atoms, 20 k-points): 72 s (bands at 2 k-points) and 92 s (bands at 4 k-points) on 32 vCPUs (AMD EPYC).", "Together these used 2.3 vCPU-hours."]}}